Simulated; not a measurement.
{"formula": "Fe2CoGe", "space_group": "P4/mmm", "property": "orbital make-up of the electronic states", "method": {"name": "r²SCAN, with Löwdin's projections of the states", "program": "our DFT code", "known_error": "In our tests on 61 crystals, our DFT code and VASP agreed within 0.05 eV on a centre and 1 point on a share nine times in ten, but another choice of orbitals often changes a share by 10 to 60% of itself, and typically moves a centre by 0.1 eV, or by 0.3 for an early metal's d and 0.7 for a metal's p."}, "notes": ["Our DFT code projects the states on free atoms' orbitals, made orthogonal by Löwdin's method, and our own script averages over energy, so counts and shares are approximate.", "A shell's centre is the mean energy of the middle 80% of its filled states, over all its element's atoms, and its marks are the means around their 10% and 90% points. Its count includes its share of the bonds, so a formally empty shell has one too.", "Energies are from the Fermi level, and states are counted down to −12 eV, or −17 for Ge 4s and Ge 4p. A shell may have gaps between its marks, so its centre is a mean and needn't be a level. Weight in a distant band can pull a mark far out, and the centre too.", "Densities of states are of both spins, and are converged to about 5%, except beside narrow peaks and in dips. Those at the Fermi level are averaged over about 0.1 eV, so beside a steep edge they take in its tail.", "The rest of the states lies in shells that aren't named, such as most elements' outer s, or in no orbital, as between the atoms. Most metals' empty p shells aren't projected on, so their neighbours' counts and shares take in part of that weight.", "The remaining notes are on the crystal's structure and ground state.", "r²SCAN puts the magnetic metals Cr, Fe and Co too low in energy beside many of their compounds, so one that has been made can seem unstable, most of all where that element is among its competing phases.", "r²SCAN can give a metal moments that are too large, or that the real one lacks, and can choose the wrong order."], "values": {"filled_shells": {"Fe 3d": {"electrons_per_atom": 6.7, "centre_eV": -3.22, "lower_mark_eV": -5.3, "upper_mark_eV": -1.2}, "Co 3d": {"electrons_per_atom": 7.8, "centre_eV": -2.89, "lower_mark_eV": -4.9, "upper_mark_eV": -1.1}, "Ge 4s": {"electrons_per_atom": 1.5, "centre_eV": -10.03, "lower_mark_eV": -11.8, "upper_mark_eV": -4.0}, "Ge 4p": {"electrons_per_atom": 3.4, "centre_eV": -4.69, "lower_mark_eV": -7.2, "upper_mark_eV": -1.2}}, "states_at_the_fermi_level_per_eV_per_atom": 0.62, "mean_states_per_eV_per_atom_in_ranges_from_the_fermi_level": {"−1.5 to 0 eV": 0.59, "−0.3 to 0 eV": 0.5, "0 to 0.3 eV": 0.84, "0 to 1.5 eV": 1.04}, "shares_at_the_fermi_level_percent": {"Fe 3d": 43, "Co 3d": 36, "Ge 4p": 11, "Ge 4s": 2, "the rest": 8}, "states_at_the_fermi_level_per_eV_per_atom_of_its_element": {"Fe 3d": 0.53, "Co 3d": 0.9, "Ge 4s": 0.045, "Ge 4p": 0.28}}, "structure": {"cell": {"a": 3.607, "c": 3.755}, "sites": [["Fe", "2e", 0, 0.5, 0.5], ["Co", "1a", 0, 0, 0], ["Ge", "1c", 0.5, 0.5, 0]], "relaxed_in": "r²SCAN", "starting_structure": "a calculated one from the Alexandria database"}, "ground_state": {"method": "r²SCAN", "program": "our DFT code", "energy_above_hull_meV_per_atom": 91, "magnetic_order": "ferromagnetic"}, "notes_on_the_results": {"notes": ["Within 1.5 eV of the Fermi level the density of states, per eV and atom and averaged over about 0.1 eV, is highest (1.61) at +1.25 eV. Within 1.5 eV of the Fermi level it is lowest (0.47) at −0.25 eV.", "The remaining notes are on the crystal's structure and ground state.", "Another structure of this formula, one built by analogy with a form of Fe₂CoSi, in space group F-43m, lies 43 meV per atom below the crystal."]}, "run_times": {"this_property": ["Our DFT code, r²SCAN single point with density of states (4 atoms, 10×10×10 k-mesh, 18×18×18 k-mesh for the density of states, spin-polarised): 86 s on 4 vCPUs (AMD EPYC)."]}}